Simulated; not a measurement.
{"formula": "FePtSb6", "space_group": "C2/m", "property": "spin–orbit splittings at the band edges", "method": {"name": "r²SCAN with spin–orbit coupling", "program": "dft", "known_error": "In our tests on 11 semiconductors with no atom heavier than tellurium, r²SCAN's split-off energies were typically 5% under the measured ones (in Carrier and Wei, arXiv:cond-mat/0403409), while its gaps are usually too narrow, and its spin splittings have had only one test against measurement (Sakano et al., arXiv:1205.3005)."}, "notes": ["The bands, and so the gap, were made self-consistent with spin–orbit coupling, with no atom moved.", "The crystal has an inversion, which with time reversal keeps every level twofold, so no band's spins are split.", "The remaining notes are on the crystal's structure and ground state.", "Without spin–orbit coupling, a narrow gap in r²SCAN+rVV10 of a compound of Sb, Te, Hg or Tl can be too wide as well as too narrow."], "structure": {"cell": {"a": 13, "b": 9.189, "c": 9.207, "beta": 134.86}, "sites": [["Fe", "4e", 0.25, 0.25, 0], ["Pt", "4f", 0.25, 0.25, 0.5], ["Sb", "4i", 0.151, 0, 0.3014], ["Sb", "4i", 0.1745, 0, 0.0148], ["Sb", "8j", 0.0099, 0.3442, 0.8478], ["Sb", "8j", 0.155, 0.1627, 0.6651]], "relaxed_in": "r²SCAN+rVV10", "starting_structure": "a calculated one from the Alexandria database"}, "values": {"r²SCAN_gap_without_the_coupling_eV": 0.29, "r²SCAN_gap_with_the_coupling_eV": 0.29, "valence_top_at": "Γ", "conduction_bottom_at": "Γ", "valence_spin_splitting_meV": 0, "valence_spin_splitting_coefficient_α_eV_Å": 0, "conduction_spin_splitting_meV": 0, "conduction_spin_splitting_coefficient_α_eV_Å": 0}, "ground_state": {"method": "r²SCAN+rVV10", "program": "dft", "energy_above_hull_meV_per_atom": 0, "magnetic_order": "none"}, "notes_on_the_results": {"notes": ["Without the coupling, the conduction edge at Γ has three levels within 202 meV. With it, the second pair of levels there lies 86 meV higher than the first, and the third 208 meV higher. The closest fit to one threefold level has a split-off energy of 73 meV. That doesn't count as a value, since the fit misses one of the levels by 13 meV.", "Without the coupling, the valence edge isn't a threefold level that lies clear of the other bands, so it gets no split-off energy."]}, "run_times": {"this_property": ["r²SCAN single point (16 atoms, 3×3×3 k-mesh): 17 s on 4 vCPUs (AMD EPYC).", "r²SCAN single point (16 atoms, 105 k-points): 8 s on 16 vCPUs (AMD EPYC).", "r²SCAN single point with band energies, 3 runs (16 atoms, 4×4×4 k-mesh): from 12 s (bands at 15 k-points) to 28 s (bands at 78 k-points) on 16 vCPUs (AMD EPYC), summing to 54 s.", "r²SCAN+SOC single point with band energies (16 atoms, 32 k-points, with a search for the band edges over many further k-points): 29 s on 16 vCPUs (AMD EPYC).", "Together these used 25 vCPU-minutes."]}}